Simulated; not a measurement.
{"step": "Ta(NH2)I* → Ta(NH2)* + I*", "face": "ε-TaN(10-11)", "about": "Part of a network of reactions for the thermal atomic layer deposition of TaN on itself. The slab was cut from the crystal at rev-vdW-DF2's lattice (a = 5.210, c = 2.913 Å), and is 9.2 Å thick, with its lowest 58% of atoms held and N outermost. In rev-vdW-DF2 it had the lowest surface energy of 12 endings with the film's own formula, of 4 low-index faces that aren't polar, each in its smallest cell. In rev-vdW-DF2's tests of this slab with Cl, CO and an adatom, a finer k-mesh than the energies' moved an energy of adsorption by up to 0.02 eV (0.7%), a wider cell (where the site was the same) by 0.006 eV (0.3%), and more held layers by 0.03 eV (1.1%), where the percentages are of those energies' mean size. Vibrations are taken on a rigid slab, so by the reduced mass the stretch of a bond to one of its N, other than H's, can be a quarter or more too low. The film is taken to be this form of the crystal, though it may grow in another, or be amorphous.", "method": "Plane-wave PAW DFT in our DFT code. rev-vdW-DF2 made the structures and vibrations, from starts that learned potentials proposed, and r²SCAN+rVV10, optB88-vdW and RPBE are single points on those structures. optB88-vdW is close kin to rev-vdW-DF2, so their agreement shows little, and RPBE has no dispersion, so it binds large fragments too weakly. A star marks what is adsorbed. Each fragment is alone in its cell on a clean face, where a film that grows is crowded and rough. Energies are electronic, with no zero-point energy unless they say so. The slab is Ta48N48, with its lowest 56 atoms held, in a cell of 1.12 nm² by 25 Å, with a dipole correction. Its k-mesh is 2×2 shifted for structures and 3×3 shifted for energies, which are extrapolated from a Gaussian smearing of 0.2 eV. Each energy had a search for lower electronic states. rev-vdW-DF2's also tested for a magnet, and the other methods have spin only where it found one. Wavenumbers are with the slab held still, so by the reduced mass the stretch of a bond to one of its atoms is too low, by up to about half where that atom is much the lighter. Reactants and products are each at their lowest found, and apart, from runs that aren't among those timed here. Atoms count as bonded within 1.22 times the sum of their covalent radii plus 0.1 Å, and hollows of different stacking aren't told apart.", "search": "The learned potential PET-MAD began 18 scans and 40 guesses with the bonds half made, and refined the lowest, which it also tried at 24 other places. Another learned potential climbed from 32 copies of the lowest tops. DFT tried 4 of the lowest paths, and a lower one may exist. Moves between sites and conformers are taken to be faster than the step. One calculator jumped between all these structures, which is the likely cause of any warning on its trajectory's energy.", "known_errors": ["Against 15 barriers of small molecules on Ru, Rh, Ir and NiAl, derived from measurements (three are those of functionals that match molecular beams, one of them RPBE), the mean absolute error was 0.41 eV (46% of the mean size) in rev-vdW-DF2, 0.50 (55%) in r²SCAN+rVV10, 0.35 (39%) in optB88-vdW and 0.16 (18%) in RPBE. On average rev-vdW-DF2 put the 7 from the gas 0.56 eV (77%) too low, the 5 splittings on the surface 0.29 eV (31%) too low and the 3 recombinations 0.28 eV (22%) too high. In rev-vdW-DF2, 29 differences between them of over 0.2 eV (0.87 on average) were 58% off, and 86% had the right sign. So rev-vdW-DF2 missed our pass mark (0.2 eV and 25%, with differences under 50% off and 85% right in sign). RPBE met it. Trends between faces are barely tested. No measured case had a halogen, a precursor or a large ligand, or was on Mo or a silicide.", "In all 26 whole reactions that were checked against tabulated enthalpies (of metal halides, carbonyls and RuO₄), all four methods put the way from the gaseous precursor to the film too far uphill, by a mean 1.6 to 1.9 eV a molecule (47% to 57% of the mean size). Their spread doesn't show this error, and how it's shared among the steps is unknown.", "A random 162 steps were searched again on PET-MAD alone, about three times as hard and from another seed. In rev-vdW-DF2 its top was over 0.1 eV lower (about 14% of a typical barrier) in 24, and that much higher in 11. Only 10 of the lower ones were converged saddles that lead to the products, and those were at most 0.5 eV lower.", "As a test of the program alone, VASP made r²SCAN+rVV10 single points on the same structures for 1099 steps of smaller fragments without spin. Its barriers differed from our DFT code's by a mean 0.004 eV (0.6% of their mean size), and by at most 0.03."], "outcome": "The top is a saddle that was converged on DFT's forces, with a negative curvature along its mode. DFT relaxations from its two sides gave the structures before and after it. Those could stop at 0.05 eV/Å, so either may be a shelf and no true minimum.", "top_above_the_reactants_eV": {"rev-vdW-DF2": 0.13, "r²SCAN+rVV10": 0.19, "optB88-vdW": 0.13, "RPBE": 0.39, "range": "0.26 eV, 124% of their mean size (0.06 eV without RPBE)"}, "reaction_energy_eV": {"rev-vdW-DF2": 0.0, "r²SCAN+rVV10": 0.02, "optB88-vdW": 0.01, "RPBE": 0.27, "range": "0.27 eV, of values near zero (0.02 eV without RPBE)", "signs": "too near zero to tell"}, "rates": {"about": "By transition-state theory, at kT/h over the highest in free energy of the top and the two sides, with no tunnelling, diffusion or count of equivalent paths. Where two fragments meet, a constant is per site, and is to be multiplied by both coverages. The adsorbate's atoms vibrate harmonically on a rigid slab, with imaginary modes and those under 50 cm⁻¹ raised to that, which understates the entropy of what is loosely bound.", "°C": [200, 300, 400], "forward": {"rev-vdW-DF2_zero_point_change_to_the_top_eV": -0.02, "rev-vdW-DF2_prefactor_over_the_top_at_300_°C_per_s": "3.2e+12", "log10_rate_constant_per_s": {"rev-vdW-DF2": [11.4, 11.6, 11.7], "r²SCAN+rVV10": [10.7, 11.0, 11.3], "optB88-vdW": [11.3, 11.5, 11.7], "RPBE": [8.5, 9.3, 9.8], "range": [2.9, 2.3, 1.9], "range_without_RPBE": [0.7, 0.6, 0.4]}}, "backward": {"rev-vdW-DF2_zero_point_change_to_the_top_eV": -0.01, "rev-vdW-DF2_prefactor_over_the_top_at_300_°C_per_s": "3.6e+12", "log10_rate_constant_per_s": {"rev-vdW-DF2": [11.4, 11.6, 11.7], "r²SCAN+rVV10": [10.9, 11.2, 11.4], "optB88-vdW": [11.4, 11.6, 11.7], "RPBE": [11.4, 11.6, 11.8], "range": [0.5, 0.4, 0.4], "range_without_RPBE": [0.5, 0.4, 0.3]}}}, "in_rev-vdW-DF2": {"apart": {"Ta(NH2)I*": "Ta to 2 N and 4 Ta; N to 1 Ta", "Ta(NH2)*": "Ta to 2 N and 4 Ta; N to 1 Ta", "I*": "I to 2 Ta"}, "along_the_path": {"before": {"eV_against_the_top_on_the_structures_mesh": -0.11, "parting_Ta1–I2_Å": 2.9, "bonded": "Ta to 2 N and 4 Ta; I to 1 Ta; N to 1 Ta"}, "top": {"eV_against_the_top_on_the_structures_mesh": 0.0, "parting_Ta1–I2_Å": 3.6, "bonded": "Ta to 2 N and 4 Ta; I to 2 Ta; N to 1 Ta"}, "after": {"eV_against_the_top_on_the_structures_mesh": -0.02, "parting_Ta1–I2_Å": 4.04, "bonded": "Ta to 2 N and 4 Ta; I to 2 Ta; N to 1 Ta"}}, "at_the_top": {"bonds_to_the_slab_Å": {"Ta1–N(s)": [1.98, 2.02], "Ta1–Ta(s)": [2.78, 2.95, 3.1, 3.28], "I2–Ta(s)": [2.88, 3.45], "N3–Ta(s)": [2.28]}, "own_bonds_Å": {"Ta1–N3": 2.12, "N3–H4": 1.03, "N3–H5": 1.02}, "bader_charge_e": 0.26, "bader_charges_e": {"Ta1": 1.4, "I2": -0.56, "N3": -1.33, "H4": 0.38, "H5": 0.37}, "work_function_eV": {"clean": 4.28, "with_it": 3.81}, "d_band_centre_of_the_bonded_atoms_when_clean_eV": 0.92, "largest_move_of_a_slab_atom_Å": 0.24, "wavenumbers_cm-1": "25i 37 64 108 118 149 183 292 503 571 654 692 1475 3323 3424", "structure_Å": "Ta1 0.00 0.00 0.95; I2 -3.27 1.16 1.89; N3 1.95 0.27 1.71; H4 2.32 1.18 2.01; H5 2.42 -0.47 2.25; Ta(s) -1.56 0.11 -1.35; Ta(s) 0.38 2.70 -0.87; Ta(s) 0.39 -2.50 -0.84; N(s) 0.50 0.66 -0.90; Ta(s) 2.59 0.03 -0.47; N(s) -1.18 -1.40 0.18; Ta(s) -5.02 0.06 -0.87; Ta(s) -2.73 2.69 -0.49"}}, "run_times": ["a search for a fragment's poses with the learned potential PET-MAD (101 atoms): 611 s on 16 vCPUs (AMD EPYC).", "a search for a step's saddles with the learned potential PET-MAD (101 atoms): 913 s on 16 vCPUs (AMD EPYC).", "rev-vdW-DF2 search for a saddle and its ends in our DFT code, with the learned potential PET-MAD choosing the steps, 2 runs (101 atoms): 516 to 5,009 s each on 16 vCPUs (AMD EPYC, Intel Xeon).", "rev-vdW-DF2 relaxation of a slab in our DFT code (96 atoms): 72 s on 16 vCPUs (AMD EPYC).", "rev-vdW-DF2 single point on a slab in our DFT code, with a search for lower electronic states, 3 runs (96 to 101 atoms): 51 to 2,099 s each on 16 vCPUs (Intel Xeon).", "r²SCAN+rVV10 single point on a slab in our DFT code, with a search for lower electronic states, 2 runs (96 to 101 atoms): 260 to 514 s each on 16 vCPUs (AMD EPYC, Intel Xeon).", "optB88-vdW single point on a slab in our DFT code, with a search for lower electronic states, 2 runs (96 to 101 atoms): 78 to 128 s each on 16 vCPUs (AMD EPYC).", "RPBE single point on a slab in our DFT code, with a search for lower electronic states, 2 runs (96 to 101 atoms): 113 to 153 s each on 16 vCPUs (Intel Xeon).", "searches for saddles and their ends with a learned potential, and not DFT (101 atoms): 30 s on one shared H100.", "rev-vdW-DF2 force constants of an adsorbate by finite differences in our DFT code (101 atoms): 855 s on 16 vCPUs (AMD EPYC)."]}